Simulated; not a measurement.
{"property": "binding energies and charge levels of a defect pair", "host": "rutile SnO₂", "formula": "SnO2", "space_group": "P4_2/mnm", "defect": "Al on a site of Sn next to In on a site of Sn", "symbol": "Al_Sn–In_Sn", "method": "The defects' values and the gaps are calculated by DFT, and not measured. The main ones are the hybrid HSE06's, with PBE0's and r²SCAN's beside them where those were obtained. The program is the DFT code, a plane-wave PAW code, at 420 eV, with one mean-value k-point in each supercell. In every functional the cell is held at r²SCAN's lattice, and the host's sites and the distances between them are r²SCAN's. At each charge r²SCAN relaxed many starts in the small cell (sites, bonds made or broken, spins and random moves), and the best of those in the main cell. HSE06 then relaxed the best few at the charges that might be stable, with further starts where a carrier might settle on one atom. PBE0, whose gap is wider, relaxed HSE06's lowest states again. Charged cells have Kumagai and Oba's correction (Phys. Rev. B 89, 195205), by our own code, with the static permittivity. Band edges are the perfect crystal's in the same functional, a hybrid's from a coarse mesh plus r²SCAN's change to a fine one, and they aren't shifted to the measured gap. As a check of the size, r²SCAN's lowest structures were relaxed again in the large cell. There is no spin–orbit coupling, dispersion term or vibrational energy. Each run's spin is collinear and fixed. Open shells with no net spin were tried only on dangling bonds in a covalent crystal, or where some moments had turned over by themselves. Holes on separate anions were mostly tried only with parallel spins, so their net spin is undecided.", "known_error": "Against 60 measured levels of pairs, most of them in Si and none a deep one in an oxide, this method's HSE06 missed by 0.09 eV on average and by at most 0.42, so close levels or spins may be in the wrong order, and 14 of the 60 came out metastable or at or beyond a band's edge. Against 18 measured binding energies HSE06 missed by 0.21 eV on average and by at most 0.74, nearly always binding too strongly. Other functionals' values weren't checked against measurements. Levels in wide-gap oxides and nitrides are probably less sure, since they move with the share of exact exchange. The large cell moved about 95% of r²SCAN's levels and bindings by 0.09 eV or less, though it tends to move a layered host's further. Searching 61 defects again, with three times the random moves, found a lower state in HSE06 for 5 of them, by 0.2 to 0.5 eV, and at 7 of 183 stable charges.", "definitions": "The two parts are nearest neighbours of their kinds of site, and an interstitial lies beside its partner or on an atom beside it. A binding energy is the separate parts' energy less the pair's, so it's positive where they attract. At a fixed charge the parts share it in the cheapest way that their counted states allow, which may leave a hole (h⁺) or an electron (e⁻) to the crystal. At a given Fermi level each has its own stable charge, and electrons come and go at that level. A neutral defect is the lowest of its neutral state and its charged ones with their carriers given to the crystal, at the band's edge or self-trapped. Each charge has the lowest sites, shape and spin that were found for it, so a level may join states on unlike sites. Levels are thermodynamic. Stable charges, structures and unlabelled values are HSE06's. A level at or just beyond an edge is of a localised state, and may lie inside the real gap, above all where HSE06's is too narrow. Another functional's values are for the same charges, from its own valence band, and may lie outside its own gap. They're left out where no such state was obtained in it, or its lowest isn't counted. A state isn't counted if a carrier has over 30% of its weight spread on the far half of the atoms, so shallow, hydrogen-like levels are missing, and such a donor or acceptor shows as charged across the gap. Nor is one in which the host breaks down at an extreme charge, by joining its anions with more holes than the parts bring or by further atoms leaving their sites, though most that have a milder charge's shape do count, as do most pairs with v_O at +2. Such states weren't searched in full. A state's energy is its cell's less the perfect cell's, with its electrons exchanged at the valence band's top and no reservoir for its atoms. Its nearest atoms are in Å from its middle. An atom's moment is the spin in its share of the cell, which can be a neighbour's dangling bond's. A small v is a vacancy.", "notes_with_values_in_HSE06_unless_they_name_another_method": ["Some of these results are doubtful; see the notes after them."], "band_gap_eV": {"HSE06": 2.84, "PBE0": 3.55, "r2SCAN": 1.77}, "binding_energies": {"at_fixed_charge": [{"reaction": "Al_Sn(+1) + In_Sn(+1) → Al_Sn–In_Sn(+2)", "doubt": "Undecided, since in HSE06 it would move by +1.4 eV with the rearranged states that aren't counted.", "binding_eV": {"HSE06": 0.85, "PBE0": 0.84}}, {"reaction": "Al_Sn(+1) + In_Sn(0) → Al_Sn–In_Sn(+1)", "binding_eV": {"HSE06": 1.09, "PBE0": 1.08}}, {"reaction": "Al_Sn(0) + In_Sn(0) → Al_Sn–In_Sn(0)", "binding_eV": {"HSE06": 0.61, "PBE0": 0.61}}, {"reaction": "Al_Sn(0) + In_Sn(-1) → Al_Sn–In_Sn(-1)", "binding_eV": {"HSE06": 0.34, "PBE0": 0.35, "r2SCAN": 0.11, "r2SCAN_in_the_large_cell": 0.11}}, {"reaction": "Al_Sn(-1) + In_Sn(-1) → Al_Sn–In_Sn(-2)", "binding_eV": {"HSE06": -0.33, "PBE0": -0.33, "r2SCAN": -0.33, "r2SCAN_in_the_large_cell": -0.35}}], "by_fermi_level_in_HSE06": [{"fermi_level": "the valence band's top", "reaction": "Al_Sn(+1) + In_Sn(+1) → Al_Sn–In_Sn(+2)", "doubt": "Undecided, since in HSE06 it would move by +1.4 eV with the rearranged states that aren't counted.", "binding_eV": {"HSE06": 0.85}}, {"fermi_level": "mid-gap", "reaction": "Al_Sn(-1) + In_Sn(-1) → Al_Sn–In_Sn(-1) + e⁻", "binding_eV": {"HSE06": -0.32}}, {"fermi_level": "the conduction band's bottom", "reaction": "Al_Sn(-1) + In_Sn(-1) → Al_Sn–In_Sn(-2)", "binding_eV": {"HSE06": -0.33}}], "between_neutral_defects_in_HSE06": {"binding_eV": {"HSE06": 0.61}, "with_their_carriers_in_the_crystal": []}, "further_apart_in_r2SCAN": {"charge": -2, "about": "Some pairings beyond nearest neighbours, on the nearest pair's kinds of site, each relaxed once at its spin, with no search. A negative energy means that it's bound more strongly.", "pairings": [{"sites_apart_Å": 4.76, "energy_above_the_nearest_pair_eV": {"r2SCAN": -0.09}}]}}, "stable_charges_in_HSE06": [2, 1, 0, -1, -2], "charge_transition_levels": [{"transition": "(+2/+1)", "above_valence_band_eV": {"HSE06": 0.02, "PBE0": 0.42}, "below_conduction_band_in_HSE06_eV": 2.82}, {"transition": "(+1/0)", "above_valence_band_eV": {"HSE06": 0.76, "PBE0": 1.14, "r2SCAN": -0.38, "r2SCAN_in_the_large_cell": -0.36}, "below_conduction_band_in_HSE06_eV": 2.08}, {"transition": "(0/-1)", "above_valence_band_eV": {"HSE06": 0.79, "PBE0": 1.18, "r2SCAN": 0.0, "r2SCAN_in_the_large_cell": 0.0}, "below_conduction_band_in_HSE06_eV": 2.05}, {"transition": "(-1/-2)", "above_valence_band_eV": {"HSE06": 1.43, "PBE0": 1.82, "r2SCAN": 0.65, "r2SCAN_in_the_large_cell": 0.66}, "below_conduction_band_in_HSE06_eV": 1.41}], "parts_alone": {"Al_Sn": {"stable_charges_in_HSE06": [1, 0, -1], "charge_transition_levels": [{"transition": "(+1/0)", "above_valence_band_eV": {"HSE06": 0.28, "PBE0": 0.67, "r2SCAN": -0.17, "r2SCAN_in_the_large_cell": -0.14}, "below_conduction_band_in_HSE06_eV": 2.57}, {"transition": "(0/-1)", "above_valence_band_eV": {"HSE06": 0.75, "PBE0": 1.14, "r2SCAN": 0.2, "r2SCAN_in_the_large_cell": 0.2}, "below_conduction_band_in_HSE06_eV": 2.09}]}, "In_Sn": {"stable_charges_in_HSE06": [1, 0, -1], "charge_transition_levels": [{"transition": "(+1/0)", "above_valence_band_eV": {"HSE06": 0.27, "PBE0": 0.66}, "below_conduction_band_in_HSE06_eV": 2.57}, {"transition": "(0/-1)", "above_valence_band_eV": {"HSE06": 0.53, "PBE0": 0.92}, "below_conduction_band_in_HSE06_eV": 2.31}]}}, "states": [{"method": "HSE06", "charge": 2, "stable_for_fermi_levels_eV": [0.0, 0.02], "net_spin_μB": 2, "structure": "One Al lies 0.36 Å from a 6-fold site of Sn, with 6 O at 1.79 to 2.03 Å. One In lies on a 6-fold site of Sn, with 6 O at 2.08 to 2.28 Å. Those two atoms are 3.38 Å apart. Of the host's other atoms, these have drawn together: O–O from 2.92 to 1.46 Å. Of the host's other atoms, these have drawn apart: Sn–O from 2.07 to 3.19 Å. Its largest moments, in μB, are 0.90 on O, 0.84 on O and 0.13 on O.", "energy_eV": {"HSE06": 5917.985}, "of_which_Kumagai_Oba_correction_eV": 0.224, "nearest_atoms": ["Al 0.16 0.04 -1.68", "In -0.16 -0.04 1.68", "O 1.38 1.33 -1.47", "O 0.82 -1.03 -3.00", "O -0.93 0.79 -3.02", "O -1.31 -0.87 -0.86", "O -1.14 0.44 -0.23", "O 0.92 -0.97 -0.09", "O 1.39 1.35 1.70", "O -1.51 -1.63 1.79", "O -1.02 0.81 3.40", "O 0.90 -1.08 3.40"], "next_state_found": {"method": "HSE06", "higher_by_eV": {"HSE06": 0.6}, "net_spin_μB": 4, "structure": "One Al lies on a 6-fold site of Sn, with 6 O at 1.83 to 2.08 Å. One In lies on a 6-fold site of Sn, with 6 O at 2.08 to 2.30 Å. Those two atoms are 3.38 Å apart. Its largest moments, in μB, are 0.94 on O, 0.91 on O, 0.90 on O and 0.89 on O."}}, {"method": "HSE06", "charge": 1, "stable_for_fermi_levels_eV": [0.02, 0.76], "net_spin_μB": 1, "structure": "One Al lies 0.36 Å from a 6-fold site of Sn, with 6 O at 1.79 to 2.02 Å. One In lies on a 6-fold site of Sn, with 6 O at 2.10 to 2.29 Å. Those two atoms are 3.45 Å apart. Of the host's other atoms, these have drawn together: O–O from 2.92 to 1.46 Å. Of the host's other atoms, these have drawn apart: Sn–O from 2.07 to 3.20 Å. Its largest moments, in μB, are 0.81 on O and 0.16 on O.", "energy_eV": {"HSE06": 5918.01}, "of_which_Kumagai_Oba_correction_eV": -0.004, "nearest_atoms": ["Al 0.11 0.10 -1.72", "In -0.11 -0.10 1.72", "O 1.33 1.39 -1.52", "O 0.76 -0.97 -3.05", "O -0.98 0.84 -3.06", "O -1.36 -0.80 -0.89", "O -1.17 0.49 -0.23", "O 0.87 -0.93 -0.15", "O -1.61 -1.57 1.74", "O 1.34 1.43 1.64", "O 0.83 -1.01 3.37", "O -1.07 0.86 3.35"], "next_state_found": {"method": "HSE06", "higher_by_eV": {"HSE06": 0.54}, "net_spin_μB": 3, "structure": "One Al lies on a 6-fold site of Sn, with 6 O at 1.82 to 2.09 Å. One In lies on a 6-fold site of Sn, with 6 O at 2.09 to 2.30 Å. Those two atoms are 3.45 Å apart. Its largest moments, in μB, are 0.94 on O, 0.91 on O and 0.91 on O."}}, {"method": "HSE06", "charge": 0, "stable_for_fermi_levels_eV": [0.76, 0.79], "net_spin_μB": 2, "structure": "One Al lies on a 6-fold site of Sn, with 6 O at 1.87 to 2.00 Å. One In lies on a 6-fold site of Sn, with 6 O at 2.08 to 2.29 Å. Those two atoms are 3.43 Å apart. Its largest moments, in μB, are 0.88 on O and 0.88 on O.", "energy_eV": {"HSE06": 5918.769}, "of_which_Kumagai_Oba_correction_eV": 0, "nearest_atoms": ["Al 0.00 0.00 -1.71", "In 0.00 0.00 1.71", "O 0.90 -0.90 -3.08", "O -0.90 0.90 -3.08", "O -1.36 -1.37 -1.49", "O 1.36 1.37 -1.49", "O -0.91 0.91 -0.18", "O 0.91 -0.91 -0.18", "O 1.47 1.48 1.64", "O -1.47 -1.48 1.64", "O -0.94 0.95 3.35", "O 0.94 -0.95 3.35"], "next_state_found": {"method": "HSE06", "higher_by_eV": {"HSE06": 0.0}, "net_spin_μB": 0, "structure": "One Al lies 0.30 Å from a 6-fold site of Sn, with 6 O at 1.83 to 2.02 Å. One In lies on a 6-fold site of Sn, with 6 O at 2.11 to 2.35 Å. Those two atoms are 3.26 Å apart. Of the host's other atoms, these have drawn together: O–O from 2.92 to 1.48 Å. Of the host's other atoms, these have drawn apart: Sn–O from 2.07 to 3.06 Å."}}, {"method": "HSE06", "charge": -1, "stable_for_fermi_levels_eV": [0.79, 1.43], "net_spin_μB": 1, "structure": "One Al lies on a 6-fold site of Sn, with 6 O at 1.86 to 2.06 Å. One In lies on a 6-fold site of Sn, with 6 O at 2.11 to 2.31 Å. Those two atoms are 3.94 Å apart. Its largest moments, in μB, are 0.90 on O.", "energy_eV": {"HSE06": 5919.564}, "of_which_Kumagai_Oba_correction_eV": 0.308, "nearest_atoms": ["Al -1.27 -1.26 -0.82", "In 1.27 1.26 0.82", "O -2.60 -2.57 -0.81", "O -0.27 -2.03 0.66", "O -2.04 -0.26 0.66", "O -2.05 -0.27 -2.31", "O -0.28 -2.05 -2.31", "O 0.19 0.19 -0.91", "O 2.19 2.19 2.48", "O 2.72 -0.28 0.77", "O -0.27 2.72 0.77", "O 2.16 2.15 -0.89", "O 0.30 0.29 2.44"], "next_state_found": {"method": "HSE06", "higher_by_eV": {"HSE06": 0.12}, "net_spin_μB": 1, "structure": "One Al lies on a 6-fold site of Sn, with 6 O at 1.88 to 2.02 Å. One In lies on a 6-fold site of Sn, with 6 O at 2.11 to 2.32 Å. Those two atoms are 3.26 Å apart. Its largest moments, in μB, are 0.89 on O."}}, {"method": "HSE06", "charge": -2, "stable_for_fermi_levels_eV": [1.43, 2.84], "net_spin_μB": 0, "structure": "One Al lies on a 6-fold site of Sn, with 6 O at 1.90 to 2.01 Å. One In lies on a 6-fold site of Sn, with 6 O at 2.12 to 2.19 Å. Those two atoms are 3.61 Å apart.", "energy_eV": {"HSE06": 5920.994}, "of_which_Kumagai_Oba_correction_eV": 0.94, "nearest_atoms": ["Al -1.15 -1.14 -0.79", "In 1.15 1.14 0.79", "O 0.19 0.19 -0.86", "O -2.09 -0.29 -2.30", "O -0.30 -2.09 -2.30", "O -2.06 -0.27 0.73", "O -0.28 -2.06 0.72", "O -2.58 -2.56 -0.78", "O 0.26 0.25 2.50", "O 2.72 -0.31 0.82", "O -0.29 2.73 0.82", "O 2.14 2.13 -0.85", "O 2.14 2.13 2.48"], "next_state_found": {"method": "HSE06", "higher_by_eV": {"HSE06": 0.06}, "net_spin_μB": 0, "structure": "One In lies on a 6-fold site of Sn, with 6 O at 2.12 to 2.19 Å. One Al lies on a 6-fold site of Sn, with 6 O at 1.90 to 2.01 Å. Those two atoms are 3.11 Å apart."}}], "search": {"charges_tried": [-4, -3, -2, -1, 0, 1, 2], "r2SCAN_relaxations_in_the_small_cell": 327, "r2SCAN_relaxations_in_the_main_cell": 33, "HSE06_relaxations": 37}, "host_crystal": {"lattice": "relaxed in r²SCAN", "primitive_cell_Å": ["0.0000 0.0000 3.2003", "4.7600 0.0000 0.0000", "0.0000 4.7600 0.0000"], "atoms_Å": ["Sn 0.0000 0.0000 0.0000", "Sn 2.3800 2.3800 1.6002", "O 1.4560 1.4560 0.0000", "O 3.3040 3.3040 0.0000", "O 0.9240 3.8361 1.6002", "O 3.8361 0.9240 1.6002"], "static_permittivity_in_r2SCAN_xx_yy_zz": [11.9, 11.9, 9.6], "supercells": {"small": {"atoms": 72, "nearest_image_Å": 9.6}, "main": {"atoms": 120, "nearest_image_Å": 12.4, "matrix": [[-2, 2, -1], [2, -1, -2], [-2, -2, 1]], "k_point": [0.188, -0.23, 0.25]}, "large": {"atoms": 288, "nearest_image_Å": 16.5}}}, "notes_on_the_results": {"notes_with_values_in_HSE06_unless_they_name_another_method": ["Al_Sn–In_Sn(+2) is metastable: in HSE06 the same atoms are 1.43 eV lower as another defect, which isn't counted and wasn't itself searched. There: One O lies 0.90 Å from a 6-fold site of Sn, with 2 O at 1.40 to 1.44 Å and 1 Al at 2.19 Å. One Al lies between the sites, with 5 O at 1.74 to 2.19 Å. One In lies on a 6-fold site of Sn, with 5 O at 2.06 to 2.16 Å. A 3-fold site of O is empty, 2.03 Å from the O, 3.01 Å from the Al and 2.24 Å from the In.", "Al_Sn–In_Sn(+2) has more bonds between the host's anions than at -2, so its further holes may be held by the rearranged host as much as by the defect.", "Al_Sn–In_Sn(+1) has more bonds between the host's anions than at -2, so its further holes may be held by the rearranged host as much as by the defect.", "Al_Sn–In_Sn(0) has another spin within 0.1 eV, so its spin is undecided.", "Al_Sn–In_Sn(+2) has a state in which atoms of the host have joined or left their sites to take the further holes, which isn't counted. It would lie under the less positive charges for a Fermi level below 0.35 eV. The state that is given lies 0.32 eV above it."]}, "run_times": ["search of many r²SCAN relaxations, four at a time, in the small cell, 9 runs (72 atoms): 403 to 2,151 s each on 16 vCPUs (AMD EPYC).", "r²SCAN relaxation, in the main cell, 36 runs: 39 to 250 s each on 8 vCPUs (AMD EPYC, Intel Xeon).", "HSE06 band edges, in the primitive cell (6 atoms): 9 s on 32 vCPUs (AMD EPYC).", "r²SCAN band edges, in the primitive cell, 2 runs (6 atoms): 8 s each on 32 vCPUs (AMD EPYC).", "HSE06 relaxation, in the main cell, 38 runs: 6 to 30 s each on one H100.", "r²SCAN relaxation, in the large cell, 6 runs: 4 to 10 s each on one H100.", "PBE0 relaxation, in the main cell, 6 runs: 5 to 11 s each on one H100.", "PBE0 band edges, in the primitive cell (6 atoms): 8 s on 32 vCPUs (AMD EPYC)."]}